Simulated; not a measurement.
{"formula": "LuPdZn", "space_group": "P-62m", "property": "optical response and colour of a metal", "method": {"name": "r²SCAN", "program": "dft", "known_error": "In our tests on 21 metals, its reflectance near 633 nm missed the measured one by 4 percentage points in the median, but by 19 to 28 in copper, TiN and AuAl₂, and in an earlier test by 38 in VN."}, "notes": ["The spectrum is that of independent particles, without local fields or spin–orbit coupling. The free electrons' damping isn't calculated, but taken as 0.1 eV. The transitions between bands are smeared by 0.1 eV, and their lifetimes, which would smooth peaks and dips, are left out.", "A reflectance is a flat surface's at normal incidence, and the colour is that of its mirror reflection in daylight. They and ε are means over polarisations. The film is free-standing and has that mean ε, and the sunlight is AM1.5G. The sphere is far smaller than the wavelength, and a value for a range is a mean over photon energy. The dip is the lowest clear local minimum from 390 to 750 nm, and its place is only rough.", "The lowest plasmon is taken as the first energy at which ε₁ rises through zero with an ε₂ under 2, or under 5 if that zero is sharp. The strongest peak of energy loss can lie far higher. Over 8 eV ε₁ often grazes zero, so the plasmon can be many eV wide, and another zero could have counted. Its energy hasn't been tested against measurement.", "The remaining notes are on the crystal's structure and ground state.", "A real form can lie above another if it is made at high pressure or temperature. DFT can also misrank two forms, as r²SCAN puts rutile above anatase, and hcp Co above bcc."], "caution": "The crystal's structure or ground state is in some doubt; see the notes after the results.", "structure": {"cell": {"a": 7.153, "c": 3.768}, "sites": [["Lu", "3f", 0.4033, 0, 0], ["Pd", "1a", 0, 0, 0], ["Pd", "2d", "1/3", "2/3", 0.5], ["Zn", "3g", 0.7457, 0, 0.5]], "relaxed_in": "r²SCAN", "starting_structure": "a calculated one from the Materials Project"}, "values": {"unscreened_plasma_energy_of_free_electrons_eV": 3.99, "least_unscreened_plasma_energy_over_polarisations_eV": 3.47, "polarisation_of_plasmon_and_onset": "along c", "lowest_plasmon_eV": 13.23, "interband_onset_eV": null, "reflectance_percent": {"450 nm": 49, "550 nm": 57, "633 nm": 66, "650 nm": 66}, "permittivity_at_633_nm": {"ε1": -9.8, "ε2": 12}, "dip_in_reflectance": {"wavelength_nm": 500, "reflectance_percent": 45}, "interband_ε2": {"0.5 eV": 135, "0.75 eV": 80, "1 eV": 36, "1.25 eV": 28, "1.5 eV": 19, "2 eV": 11, "3 eV": 9.2, "5 eV": 5.2}, "plasmonic_quality_−ε1/ε2_at_633_nm": 0.8, "colour_CIELAB": {"L*": 80, "a*": 7, "b*": 10, "C*": 12}, "sunlight_absorbed_by_an_opaque_piece_percent": 33, "daylight_through_a_10_nm_film_percent": 40, "width_of_hyperbolic_range_eV": 0.0, "absorption_of_a_small_sphere_in_water_um2_per_um3": {"400 to 700 nm": 25, "700 to 1350 nm": 4.2}, "mean_interband_ε2_from_800_to_2500_nm": 53}, "ground_state": {"method": "r²SCAN", "program": "dft", "energy_above_hull_meV_per_atom": 15, "magnetic_order": "none"}, "notes_on_the_results": {"notes": ["The free electrons' plasma energy is 3.99 eV (3.5 across c and 4.9 along c). The plasmon is given for light polarised along c, where the crystal conducts best. With the transitions between bands, the lowest plasmon lies at 13.23 eV, where that polarisation's ε₁ rises through zero and ε₂, with the free electrons' part, is 1.1.", "Up to 8 eV, the mean ε₂ of the transitions between bands has a local peak of 11 at 2.6 eV. For light polarised along c, the ε₂ of the transitions between bands is already over 1 at 0.3 eV, the lowest energy that is looked at, so no onset is given. A clear window, in which it stays under 1 just above the plasmon, is looked for only where the plasmon lies under 5 eV.", "At 633 nm, depending on the polarisation, it reflects 67% across c and 64% along c, a contrast of 2 points by the unrounded values.", "Between 0.5 and 5 eV, a small sphere of it in water absorbs with its most prominent peak at 2.36 eV, where its cross-section for each volume is 31 μm² per μm³ and ε is −3.3 + 8.1i. By 5 eV that cross-section has risen further, to 78. The sphere's plasmon needs ε₁ near −3.5 and a small ε₂.", "From 3.35 eV to 3.45 eV, ε₁ is negative for one polarisation and positive for another, and that is the widest of several such stretches. But to count as hyperbolic it has to be larger in size than ε₂ in both, and no such range is 0.05 eV wide. Within that stretch it comes nearest at 3.40 eV, where ε is 0.22 + 9.4i across c and −0.30 + 8.2i along c.", "The remaining notes are on the crystal's structure and ground state.", "The crystal lies 15 meV per atom above another structure of this formula, one built by analogy with a form of TmPdZn, in space group Pnma."]}, "run_times": {"this_property": ["r²SCAN single point with independent-particle optics (9 atoms, 432 k-points, 79 empty bands): 64 min on 4 vCPUs (AMD EPYC)."]}}